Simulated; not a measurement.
{"formula": "Cu2ZnSiTe2S2", "space_group": "C2", "property": "point defect", "of": {"defect": "interstitial H"}, "method": {"name": "r²SCAN supercell at one k-point, searched from several starting structures in PBEsol, corrected for its size, and set against HSE06's band edges", "program": "VASP 6.6.1, with our DFT code for the band edges and the permittivity, and pydefect 0.10.1 for the correction", "known_error": "Hydrogen's levels were 0.07 eV from measured ones on average in eight semiconductors; formation energies were 0.5 eV off for Schottky and Frenkel pairs, nearly all in halides, and a like calculation of neutral oxygen vacancies was 0.8 eV off."}, "notes": ["Charges from +1 to −1 were calculated, in a supercell of 48 atoms whose images lie 10.5 Å apart. There, at one mean-value k-point, away from Γ, VASP relaxed twelve defect structures with PBEsol, and then, with r²SCAN, the best at each charge that the defect held. A relaxation stops, often at its first step in the second functional, once it is predicted to gain under 4 meV more in the first or 8 meV in the second, and that gain is counted. One that runs out of steps may have up to 50 meV left. The size correction (after Kumagai and Oba) uses a static permittivity of 10.8 to 11.4 by axis.", "H₂ is taken as no richer than at 1000 K and 1 bar, and all else is at 0 K. Steam and hydrogen's other gaseous compounds are counted only as solids at 0 K, so in a crystal that hydrogen reduces easily the true formation energy is higher.", "Only its likeliest places were calculated, so a lower one may have been missed. Only the nearest neighbours are listed, so longer bonds may be left out.", "The remaining notes are on the crystal's structure and ground state.", "r²SCAN puts Cu's and Ag's filled d levels too high, so such a compound's gap is typically 0.6 to 1.1 eV too narrow, and can close."], "structure": {"cell": {"a": 12.405, "b": 5.602, "c": 5.575, "beta": 115.35}, "sites": [["Cu", "4c", 0.2496, 0, 0.3062], ["Zn", "2a", 0, 0.4745, 0], ["Si", "2b", 0, 0.0402, 0.5], ["Te", "4c", 0.1335, 0.7689, 0.871], ["S", "4c", 0.1192, 0.245, 0.383]], "relaxed_in": "r²SCAN", "starting_structure": "a calculated one from the Open Quantum Materials Database"}, "values": {"host_band_gap_eV": 1.78, "stable_charges": [1, -1], "transition_levels": [{"charges": "+1/-1", "above_valence_band_eV": 0.63, "below_conduction_band_eV": 1.15}], "formation_energy_with_fermi_level_at_valence_band_top_eV": {"+1": 1.16, "-1": 2.42}, "formation_energy_with_fermi_level_in_mid_gap_eV": 1.53, "growth_for_these_energies": {"favours_the_defect": "most", "chemical_potentials_from_elements_at_0_K_eV": {"H": -0.71}, "in_equilibrium_with": ["H₂ gas at 1000 K and 1 bar"]}}, "ground_state": {"method": "r²SCAN", "program": "our DFT code", "energy_above_hull_meV_per_atom": 54, "magnetic_order": "none"}, "notes_on_the_results": {"notes": ["Aligned by the mean electrostatic potential, HSE06's valence-band top lies 0.55 eV below r²SCAN's, and its conduction-band bottom 0.12 eV above r²SCAN's, whose gap is 1.11 eV with the supercell's settings. These values leave out spin–orbit coupling, which narrows the ground state's gap by 0.07 eV. Unless it is said below, a deep level stays put while those edges move, so its depth changes by that edge's shift.", "The level (+1/−1) takes more than one electron at once (negative U), and there the charge 0 lies 0.55 eV higher by a hydrogen-like estimate.", "At a charge of +1, it has 1 S at 1.37 Å, and one Cu atom has moved 0.8 Å away from it. At a charge of −1, it has 1 Si at 1.48 Å."]}, "run_times": {"this_property": ["Our DFT code, r²SCAN single point (8 atoms, 48 k-points): 9 s on 4 vCPUs (Intel Xeon 6975P-C).", "Our DFT code, HSE06 single point with band energies (8 atoms, 100 k-points, bands at 3 k-points): 2.0 min on 16 vCPUs (AMD EPYC).", "Our DFT code, r²SCAN single point with band energies (8 atoms, 135 k-points, bands at 4 k-points): 13 s on 4 vCPUs (AMD EPYC).", "Our DFT code, r²SCAN DFPT Γ-point phonons, permittivity and Born charges with their ground state (8 atoms, 128 k-points, further k-points of its own for the field's response): 2.9 min on 4 vCPUs (AMD EPYC 9R45).", "pydefect, finite-size charge corrections, 12 runs: 2 to 4 s each on 4 vCPUs, summing to 31 s.", "Its runs, timed or not, include those on the perfect crystal, and any on an element, but not those behind its hull of competing phases."]}}